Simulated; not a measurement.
{"formula": "InAl3Sb4", "space_group": "P-43m", "property": "doping limits", "method": {"name": "r²SCAN+rVV10 supercells of the charged native defects, at one k-point, corrected for their size, and set against HSE06's band edges", "program": "VASP 6.6.1, with our DFT code for the band edges and the permittivity, and pydefect 0.10.1 for the correction", "known_error": "Where two crystals' limits differed by 0.75 eV or more, the one with the lower value had reached the higher measured carrier density in 26 of 26 p-type pairs, mostly against three oxides, and 36 of 47 n-type ones, and in wide gaps the limits can be too hopeful by 0.7 eV or more."}, "notes": ["A limit is the Fermi level at which the first of these native defects costs nothing, and says nothing of whether a dopant dissolves or is shallow.", "The remaining notes are on the crystal's structure and ground state.", "Without spin–orbit coupling, a narrow gap in r²SCAN+rVV10 of a compound of Sb, Te, Hg or Tl can be too wide as well as too narrow.", "With spin–orbit coupling a gap in r²SCAN+rVV10 is usually too narrow, so it needn't be nearer the real one than the gap without."], "caution": "Some of these results are doubtful; see the notes after them.", "structure": {"cell": {"a": 6.245}, "sites": [["In", "1a", 0, 0, 0], ["Al", "3c", 0, 0.5, 0.5], ["Sb", "4e", 0.2582, 0.2582, 0.2582]], "relaxed_in": "r²SCAN+rVV10", "starting_structure": "an ordered model of a disordered alloy, made by putting other elements into a structure from the Materials Project or the Crystallography Open Database and relaxing it with the learned potential PET-OMat"}, "values": {"host_band_gap_eV": 1.51, "p_type_limit_above_valence_band_eV": -0.49, "n_type_limit_below_conduction_band_eV": -0.1, "growth_for_these_limits": "the best for each doping"}, "ground_state": {"method": "r²SCAN+rVV10", "program": "our DFT code", "energy_above_hull_meV_per_atom": 6, "magnetic_order": "none"}, "notes_on_the_results": {"notes": ["The limits are from vacancies of In, Al and Sb; interstitial In, Al and Sb; the antisites Sb on Al, Sb on In, Al on Sb, In on Sb and In on Al. Net charges are in brackets, with any spin. With its electrons paired, each is taken at its usual charges, or, if it has none, at growing charges of both signs, up to one that is too great for it, and beyond 4 only as far as its ions' full charges lead. Unpaired electrons are tried where one of those states has a level for them. A listed state needn't be the defect's stable one anywhere in the gap, and at a high charge may include carriers that the host traps beside it. The supercell has 48 atoms, and its images lie 10.8 Å apart. There, at one mean-value k-point, away from Γ, VASP relaxed 53 defect structures with PBEsol, and then, with r²SCAN+rVV10, each defect's best at each charge that it held. A relaxation stops, often at its first step in the second functional, once it is predicted to gain under 4 meV more in the first or 8 meV in the second, and that gain is counted. One that runs out of steps may have up to 50 meV left. The size correction (after Kumagai and Oba) uses a static permittivity of 12.5.", "Aligned by the mean electrostatic potential, HSE06's valence-band top lies 0.18 eV below r²SCAN+rVV10's, and its conduction-band bottom 0.16 eV above r²SCAN+rVV10's, whose gap is 1.17 eV with the supercell's settings. These values leave out spin–orbit coupling, which narrows the ground state's gap by 0.21 eV. The chemical potentials are bounded by the crystal's competing phases, calculated in our DFT code with r²SCAN+rVV10 at 0 K. Any lower form of its own formula is ignored. These energies put the crystal 6 meV per atom above its competing phases of other formulas, which is within the functional's error, so it is taken as level with them, which narrows the chemical potentials' range or fixes them.", "p-type limit: −0.49 eV, counted from the valence-band top into the gap, and so inside the band. Only with the Fermi level there would interstitial Al (3+) and Sb on In (2+) cost nothing. This is with chemical potentials, counted from the elements at 0 K, of −0.04 eV for In, −0.11 eV for Al and −0.36 eV for Sb, in equilibrium with solid AlSb from the Materials Project and solid InAlSb₂ from Alexandria. The limit depends on how stable solid InAlSb₂ really is, for which only a predicted structure was used.", "In that growth, with the Fermi level at the valence-band top, the formation energies, in the order in which the donors would pin it, are 1.48 eV for interstitial Al (3+), 0.98 eV for Sb on In (2+), 1.09 eV for Sb on Al (2+), 1.95 eV for interstitial In (3+), 1.55 eV for interstitial Al (2+, spin 1/2), 1.73 eV for interstitial In (2+, spin 1/2), 2.76 eV for interstitial Sb (3+), 2.94 eV for the Sb vacancy (3+), 1.45 eV for Sb on In (+, spin 1/2), 2.92 eV for the Sb vacancy (2+, spin 1/2), 2.96 eV for interstitial Sb (2+, spin 1/2), 1.50 eV for Sb on Al (+, spin 1/2), 1.82 eV for interstitial In (+), 2.56 eV for the Sb vacancy (+) and 2.74 eV for interstitial Sb (+). Where a defect costs more at a greater charge, by these energies it never takes that charge with the Fermi level in the gap. Interstitial Al (3+) has 4 Sb at 2.72 Å and 6 Al at 3.17 to 3.22 Å.", "n-type limit: −0.10 eV, counted from the conduction-band bottom into the gap, and so inside the band. Only with the Fermi level there would the Al vacancy (3−) cost nothing. By HSE06's edges that is too near the edge to tell whether n-type doping is hindered. This is with chemical potentials, counted from the elements at 0 K, of 0.00 eV for In, −0.07 eV for Al and −0.41 eV for Sb, in equilibrium with elemental In, solid AlSb from the Materials Project and solid InAlSb₂ from Alexandria.", "In that growth, with the Fermi level at the conduction-band bottom, the formation energies, in the order in which the acceptors would pin it, are 0.30 eV for the Al vacancy (3−), 0.30 eV for In on Sb (2−), 0.48 eV for the In vacancy (3−), 0.52 eV for Al on Sb (2−), 0.94 eV for the Al vacancy (2−, spin 1/2), 2.15 eV for the Sb vacancy (4−, spin 1/2), 1.15 eV for the In vacancy (2−, spin 1/2), 1.81 eV for the Sb vacancy (3−), 0.95 eV for In on Sb (−, spin 1/2), 1.96 eV for the Sb vacancy (2−, spin 1/2), 1.32 eV for Al on Sb (−, spin 1/2), 5.46 eV for interstitial Sb (4−, spin 1/2), 4.68 eV for interstitial Sb (3−), 3.88 eV for interstitial Sb (2−, spin 1/2), 2.12 eV for the Sb vacancy (−) and 2.97 eV for interstitial Sb (−). Where a defect costs more at a greater charge, by these energies it never takes that charge with the Fermi level in the gap. Around the Al vacancy (3−), its 4 nearest Sb (at first 2.68 Å away) move about 0.25 Å inwards.", "In on Al (2−) and In on Al (−) are left out, since each doesn't hold that charge here, and gives electrons to the conduction band or to distant atoms. Whether a defect holds a charge was tested only in PBEsol or r²SCAN, so a state that is left out might be held with the Fermi level between r²SCAN's band edge and HSE06's. The n-type limit lies beyond r²SCAN's own band edge, so such a state could pin the Fermi level sooner. A hole or an electron in a wide orbital that is made of a band's own states is taken to move with that band's edge from r²SCAN to HSE06. The formation energies above include that change, which is 0.16 eV for interstitial Sb (2−, spin 1/2) and 0.16 eV for interstitial Sb (4−, spin 1/2)."]}, "run_times": {"this_property": ["Our DFT code, r²SCAN single point, 2 runs (8 atoms): 6 s (54 k-points) and 9 s (256 k-points) on 4 vCPUs (AMD EPYC).", "Our DFT code, r²SCAN single point with band energies, 3 runs (8 atoms): from 7 s (54 k-points, bands at 19 k-points) to 7 s (5×5×5 k-mesh, bands at 4 k-points) on 4 vCPUs (AMD EPYC), summing to 21 s.", "Our DFT code, HSE06 single point (8 atoms, 54 k-points): 21 s on 16 vCPUs (AMD EPYC).", "Our DFT code, r²SCAN DFPT Γ-point phonons, permittivity and Born charges with their ground state (8 atoms, 5×5×5 k-mesh, 7×7×7 k-mesh for the density and further k-points of its own for the field's response): 38 s on 16 vCPUs (AMD EPYC).", "pydefect, finite-size charge corrections, 85 runs: 2 to 3 s each on 4 vCPUs (AMD EPYC), summing to 3.1 min.", "Its runs, timed or not, include those on the perfect crystal, and any on an element, but not those behind its hull of competing phases."]}}